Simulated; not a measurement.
{"formula": "C12H12ClCuN5O6", "space_group": "P-1", "property": "orbital make-up of the electronic states", "method": {"name": "r²SCAN+rVV10, with Löwdin's projections of the states", "program": "our DFT code", "known_error": "In our tests on 61 crystals, our DFT code and VASP agreed within 0.05 eV on a centre and 1 point on a share nine times in ten, but another choice of orbitals often changes a share by 10 to 60% of itself, and typically moves a centre by 0.1 eV, or by 0.3 for an early metal's d and 0.7 for a metal's p."}, "notes": ["Our DFT code projects the states on free atoms' orbitals, made orthogonal by Löwdin's method, and our own script averages over energy, so counts and shares are approximate.", "A shell's centre is the mean energy of the middle 80% of its filled states, over all its element's atoms, and its marks are the means around their 10% and 90% points. Its count includes its share of the bonds, so a formally empty shell has one too.", "What a shell has below the lowest energy that is counted, as in the 2s bands of N, O and F, is left out, so its count can be short.", "Energies are from the valence-band top, and states are counted down to −12 eV. A shell may have gaps between its marks, so its centre is a mean and needn't be a level. Weight in a distant band can pull a mark far out, and the centre too.", "The shares of the highest filled and the lowest empty state are means over any states that are degenerate with them. Those within 0.3 eV can differ, since a flatter band nearby can outweigh that state.", "The rest of the states lies in shells that aren't named, such as most elements' outer s, or in no orbital, as between the atoms. Most metals' empty p shells aren't projected on, so their neighbours' counts and shares take in part of that weight.", "The remaining notes are on the crystal's structure and ground state.", "Without a U, the gap in r²SCAN+rVV10 of a compound with moments on an open d shell can be several times too narrow.", "r²SCAN+rVV10 can choose the wrong magnetic order, or give one to a crystal that really has none."], "structure": {"cell": {"a": 9.117, "b": 9.819, "c": 9.941, "alpha": 110.06, "beta": 109.04, "gamma": 105.08}, "sites": [["Cu", "2i", 0.2053, 0.2143, 0.1215], ["C", "2i", 0.0097, 0.4476, 0.8197], ["C", "2i", 0.0271, 0.4198, 0.1467], ["C", "2i", 0.1007, 0.7438, 0.9567], ["C", "2i", 0.1241, 0.7023, 0.2866], ["C", "2i", 0.2205, 0.7568, 0.6791], ["C", "2i", 0.2389, 0.6166, 0.6601], ["C", "2i", 0.2885, 0.714, 0.3569], ["C", "2i", 0.3128, 0.9651, 0.0979], ["C", "2i", 0.3149, 0.5754, 0.3174], ["C", "2i", 0.3656, 0.8993, 0.7589], ["C", "2i", 0.4023, 0.6225, 0.7195], ["C", "2i", 0.4754, 0.1046, 0.1874], ["O", "2i", 0.0319, 0.038, 0.3217], ["O", "2i", 0.1431, 0.2446, 0.5872], ["O", "2i", 0.2248, 0.2606, 0.9238], ["O", "2i", 0.2764, 0.2734, 0.4244], ["O", "2i", 0.2954, 0.09, 0.5271], ["O", "2i", 0.5025, 0.6755, 0.131], ["N", "2i", 0.0407, 0.8555, 0.9691], ["N", "2i", 0.1745, 0.9951, 0.058], ["N", "2i", 0.1885, 0.4311, 0.2132], ["N", "2i", 0.2725, 0.8074, 0.037], ["N", "2i", 0.4574, 0.2427, 0.2096], ["H", "2i", 0.1, 0.8084, 0.3159], ["H", "2i", 0.1396, 0.4606, 0.8764], ["H", "2i", 0.0954, 0.7574, 0.634], ["H", "2i", 0.1448, 0.1706, 0.819], ["H", "2i", 0.1307, 0.5027, 0.6024], ["H", "2i", 0.3335, 0.2957, 0.9179], ["H", "2i", 0.3963, 0.8283, 0.4416], ["H", "2i", 0.3565, 0.0118, 0.7792], ["H", "2i", 0.4414, 0.5811, 0.3735], ["H", "2i", 0.4206, 0.516, 0.7115], ["H", "2i", 0.416, 0.7121, 0.088], ["H", "2i", 0.4385, 0.2518, 0.7543], ["Cl", "2i", 0.1859, 0.1613, 0.4652]], "relaxed_in": "r²SCAN+rVV10", "starting_structure": "a measured one from the Crystallography Open Database"}, "values": {"filled_shells": {"Cu 3d": {"electrons_per_atom": 9.3, "centre_eV": -1.97, "lower_mark_eV": -4.4, "upper_mark_eV": -0.3}, "C 2p": {"electrons_per_atom": 2.7, "centre_eV": -5.22, "lower_mark_eV": -10.0, "upper_mark_eV": -1.5}, "O 2p": {"electrons_per_atom": 4.8, "centre_eV": -3.75, "lower_mark_eV": -8.0, "upper_mark_eV": -1.3}, "N 2p": {"electrons_per_atom": 3.5, "centre_eV": -4.77, "lower_mark_eV": -9.6, "upper_mark_eV": -1.4}, "H 1s": {"electrons_per_atom": 0.6, "centre_eV": -6.26, "lower_mark_eV": -9.9, "upper_mark_eV": -3.5}, "Cl 3p": {"electrons_per_atom": 1.4, "centre_eV": -8.24, "lower_mark_eV": -8.5, "upper_mark_eV": -6.3}}, "shares_within_0.3_eV_of_the_valence_band_top_percent": {"Cu 3d": 45, "N 2p": 25, "C 2p": 11, "O 2p": 10, "H 1s": 1, "the rest": 9}, "shares_within_0.3_eV_of_the_conduction_band_bottom_percent": {"Cu 3d": 57, "N 2p": 25, "C 2p": 4, "H 1s": 1, "the rest": 13}, "shares_of_the_highest_filled_state_percent": {"Cu 3d": 44, "N 2p": 27, "O 2p": 10, "C 2p": 8, "H 1s": 1, "the rest": 10}, "shares_of_the_lowest_empty_state_percent": {"Cu 3d": 57, "N 2p": 25, "C 2p": 4, "H 1s": 1, "the rest": 13}}, "ground_state": {"method": "r²SCAN+rVV10", "program": "our DFT code", "energy_above_hull_meV_per_atom": 429, "magnetic_order": "antiferromagnetic"}, "run_times": {"this_property": ["Our DFT code, r²SCAN+rVV10 single point with density of states (74 atoms, 36 k-points, 7×7×7 k-mesh for the density of states, spin-polarised): 30 min on 16 vCPUs (Intel Xeon)."]}}